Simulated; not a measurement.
{"formula": "CsBePO4", "space_group": "Pnma", "property": "large polarons", "method": {"name": "r²SCAN, by Fröhlich's model and Feynman's solution of it, from the band masses, the Born charges and the vibrations at Γ", "program": "dft", "known_error": "In our tests on six simple semiconductors and halides, the electrons' coupling lay within 20% of the value that follows from measurements in five (listed by Devreese, arXiv:cond-mat/0004497) and was half of it in CuCl (whose measured phonon we took from memory), and holes, edges of d or f bands and compounds of Pb, Bi or Po weren't tested."}, "notes": ["Masses are in electron masses, at the polar phonons' energy from each band edge, and α is the Fröhlich coupling. The model leaves out short-range forces, which can trap a carrier whatever its α.", "The remaining notes are on the crystal's structure and ground state.", "The gap in r²SCAN is typically 20 to 30% too narrow, by our tests."], "caution": "Some of these results are doubtful; see the notes after them.", "values": {"electron_frohlich_coupling": null, "electron_polaron_binding_meV": null, "electron_polaron_mass_m_e": null, "hole_frohlich_coupling": null, "hole_polaron_binding_meV": null, "hole_polaron_mass_m_e": null, "mean_longitudinal_polar_phonon_meV": null}, "structure": {"cell": {"a": 8.682, "b": 5.152, "c": 8.885}, "sites": [["Cs", "4c", 0.0069, 0.25, 0.1992], ["Be", "4c", 0.3243, 0.25, 0.911], ["P", "4c", 0.1841, 0.25, 0.583], ["O", "4c", 0.0093, 0.25, 0.5972], ["O", "4c", 0.2572, 0.25, 0.7394], ["O", "8d", 0.2394, 0.0077, 0.4973]], "relaxed_in": "r²SCAN", "starting_structure": "a measured one from the Crystallography Open Database"}, "ground_state": {"method": "r²SCAN", "program": "dft", "energy_above_hull_meV_per_atom": 0, "magnetic_order": "none"}, "notes_on_the_results": {"notes": ["A vibration at Γ is too near zero to tell whether the crystal would distort. It lies at 13i cm⁻¹, and its kinetic energy is 99% O.", "ε∞ is 2.60. What follows is for the undistorted crystal, and leaves out any vibration that stays imaginary with the long wave's own field. By the others, 1/ε∞ − 1/ε₀, as a mean over directions, is 0.229. The longitudinal polar modes that screen most lie between 15 and 144 meV. One mean stands for them only roughly. Of all this, only ε∞ counts as a value.", "Electrons, at Γ: the conductivity mass is 0.49, and α uses ⟨√m⟩² = 0.49. Summed over the polar modes, α is 2.82, and with a mean phonon of 55 meV the length √(ħ/2mω) is 11.9 Å. The polaron is bound by 161 meV, and its mass is 0.88. None of these numbers for the electrons counts as a value, since the crystal may distort.", "Holes, at Γ: the conductivity mass is 1.8, and α uses ⟨√m⟩² = 2.2, over 2 bands. Summed over the polar modes, α is 5.95, and with a mean phonon of 54 meV the length √(ħ/2mω) is 5.7 Å. The polaron is bound by 360 meV, and its mass is 62. With the band's anisotropy, the coupling is taken to add to the polaron's mass as α = 8.13 would in a round band. The bands' mixing, which is left out, would make the polaron heavier. By direction and band, the masses run from about 1.0 to 14 or more, so one mass stands for them only roughly. The polaron's binding and mass are unsure, since so strongly coupled a carrier may well trap itself and hop, which a large polaron's model doesn't describe. None of these numbers for the holes counts as a value, since the crystal may distort."]}, "run_times": {"this_property": ["r²SCAN DFPT Γ-point phonons, permittivity and Born charges with their ground state (28 atoms, 24 k-points, further k-points of its own for the field's response): 50 s on 16 vCPUs (AMD EPYC).", "r²SCAN single point with band energies (28 atoms, 24 k-points, bands at 56 k-points): 12 s on 16 vCPUs (AMD EPYC).", "r²SCAN single point with band energies (28 atoms, 24 k-points, bands at 5 k-points): 13 s on 4 vCPUs (AMD EPYC).", "Together these used 17 vCPU-minutes."]}}